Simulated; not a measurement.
{"formula": "Mg5IrAu2", "space_group": "Pbam", "property": "Bader charges", "method": {"name": "r²SCAN, with Bader's analysis of the density", "program": "our DFT code", "known_error": "In our tests on over 100 crystals, our DFT code's and VASP's mean charges of an element differed by 0.01 e in the median, and by about 0.3 e at most, in perchlorates, where our DFT code's match a calculation with all the electrons."}, "notes": ["Sites are numbered by element in the order of the structure's list, and are given only where an element's atoms differ by 0.05 e or more.", "A Bader charge is not an oxidation state: in a salt it's usually smaller, and in an alloy it also counts how the atoms share the space.", "Our own script averages the atoms' charges, and gives any maximum of the density on a bond between two like atoms of a non-metal or metalloid to those atoms.", "Electrons between the atoms, as in an electride, count as an atom's unless the density has a maximum there.", "The values leave out spin–orbit coupling."], "values": {"mean_charges_e": {"Mg": 1.56, "Ir": -3.28, "Au": -2.26}, "charges_of_unlike_sites_e": {"Mg1": 1.57, "Mg2": 1.53, "Mg3": 1.58}, "mean_basin_volumes_Å3": {"Mg": 6.0, "Ir": 39.2, "Au": 34.8}}, "structure": {"cell": {"a": 5.638, "b": 11.122, "c": 4.435}, "sites": [["Mg", "2a", 0, 0, 0], ["Mg", "4g", 0.1021, 0.2659, 0], ["Mg", "4h", 0.1707, 0.6053, 0.5], ["Ir", "2c", 0, 0.5, 0], ["Au", "4h", 0.167, 0.8635, 0.5]], "relaxed_in": "r²SCAN", "starting_structure": "a calculated one from the Alexandria database"}, "ground_state": {"method": "r²SCAN", "program": "our DFT code", "energy_above_hull_meV_per_atom": 27, "magnetic_order": "none"}, "run_times": {"this_property": ["Our DFT code, r²SCAN single point with Bader charges (16 atoms, 336 k-points): 19 s on 16 vCPUs (AMD EPYC)."]}}